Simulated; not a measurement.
{"formula": "Ca2Pt3ZnSi4", "space_group": "P-4m2", "property": "plasma frequency and Fermi velocity", "method": {"name": "r²SCAN", "program": "The DFT code and BoltzTraP2 26.3.1", "known_error": "In our tests on 28 metals, its plasma frequencies missed the measured ones by 13% in the median and were mostly too high, most of all in the magnets Fe and FeSn, at 1.7 and 2.6 times the measured."}, "notes": ["BoltzTraP2 interpolated the bands from 720 irreducible k-points. The sums over the Fermi surface are at 300 K, without spin–orbit coupling. The plasma frequency is Drude's, unscreened. All electrons are taken to have one mean free path λ, which isn't calculated. Correlations that make electrons heavier are left out."], "structure": {"cell": {"a": 4.161, "c": 10.056}, "sites": [["Ca", "2g", 0, 0.5, 0.25], ["Pt", "1a", 0, 0, 0], ["Pt", "2g", 0, 0.5, 0.6236], ["Zn", "1b", 0.5, 0.5, 0], ["Si", "1c", 0.5, 0.5, 0.5], ["Si", "1d", 0, 0, 0.5], ["Si", "2g", 0, 0.5, 0.8625]], "relaxed_in": "r²SCAN", "starting_structure": "a calculated one from the Alexandria database"}, "values": {"plasma_frequency_eV": 5.21, "rms_fermi_velocity_1e5_m_per_s": 7.03, "resistivity_times_mean_free_path_1e-16_ohm_m2": 13.4, "lowest_plasma_frequency_eV": 3.8, "highest_plasma_frequency_eV": 5.78, "resistivity_times_mean_free_path_along_best_axis_1e-16_ohm_m2": 11.0, "resistivity_times_mean_free_path_along_worst_axis_1e-16_ohm_m2": 23.0}, "ground_state": {"method": "r²SCAN", "program": "dft", "energy_above_hull_meV_per_atom": 0, "magnetic_order": "none"}, "notes_on_the_results": {"notes": ["The plasma frequency is 5.78 eV in the ab plane and 3.80 along c, with a root mean square of 5.21. On their own k-mesh, these sums have 0.37 states per eV and atom at the Fermi level.", "The resistivity times λ is 11.0 × 10⁻¹⁶ Ω m² in the ab plane and 23.0 along c, with a harmonic mean of 13.4."]}, "run_times": {"this_property": ["r²SCAN single point with band energies (10 atoms, 256 k-points, bands at 56 k-points): 31 s on 4 vCPUs (AMD EPYC).", "r²SCAN single point with band energies, 6 runs (10 atoms, 256 k-points): from 17 s (bands at 300 k-points) to 28 s (bands at 720 k-points) on 16 vCPUs, summing to 2.3 min.", "BoltzTraP2, band interpolation and Boltzmann transport, 4 runs (10 atoms, 6 bands): from 7 s (56 irreducible k-points) to 11 s (300 irreducible k-points) on 4 vCPUs (Intel Xeon), summing to 34 s.", "Together these used 41 vCPU-minutes."]}}